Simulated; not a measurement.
{"formula": "Na2TlCl3", "space_group": "Pmc2_1", "property": "Bader charges", "method": {"name": "r²SCAN+rVV10, with Bader's analysis of the density", "program": "our DFT code", "known_error": "In our tests on over 100 crystals, our DFT code's and VASP's mean charges of an element differed by 0.01 e in the median, and by about 0.3 e at most, in perchlorates, where our DFT code's match a calculation with all the electrons."}, "notes": ["Sites are numbered by element in the order of the structure's list, and are given only where an element's atoms differ by 0.05 e or more.", "A Bader charge is not an oxidation state: in a salt it's usually smaller, and in an alloy it also counts how the atoms share the space.", "Our own script averages the atoms' charges, and gives any maximum of the density on a bond between two like atoms of a non-metal or metalloid to those atoms.", "The values leave out spin–orbit coupling.", "The remaining notes are on the crystal's structure and ground state.", "Without spin–orbit coupling, the gap in r²SCAN+rVV10 of a halide of Tl or Pb is typically about 10% too narrow.", "With spin–orbit coupling a gap in r²SCAN+rVV10 is usually too narrow, so it needn't be nearer the real one than the gap without."], "structure": {"cell": {"a": 3.857, "b": 11.008, "c": 7.055}, "sites": [["Na", "2a", 0, 0.2154, 0], ["Na", "2b", 0.5, 0.4917, 0.4909], ["Tl", "2a", 0, 0.1433, 0.5034], ["Cl", "2a", 0, 0.3983, 0.7438], ["Cl", "2b", 0.5, 0.0701, 0.8408], ["Cl", "2b", 0.5, 0.3042, 0.2331]], "relaxed_in": "r²SCAN+rVV10", "starting_structure": "a calculated one from the Alexandria database"}, "values": {"mean_charges_e": {"Na": 0.88, "Tl": 0.72, "Cl": -0.82}, "charges_of_unlike_sites_e": {"Cl1": -0.86, "Cl2": -0.78, "Cl3": -0.83}, "mean_basin_volumes_Å3": {"Na": 9.3, "Tl": 30.2, "Cl": 33.6}}, "ground_state": {"method": "r²SCAN+rVV10", "program": "our DFT code", "energy_above_hull_meV_per_atom": 59, "magnetic_order": "none"}, "run_times": {"this_property": ["Our DFT code, r²SCAN+rVV10 single point with Bader charges (12 atoms, 120 k-points): 16 s on 4 vCPUs (AMD EPYC)."]}}